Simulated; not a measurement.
{"formula": "NiSiF6", "space_group": "R-3", "property": "band gap and magnetic moments under pressure", "method": {"name": "r²SCAN+U (U = 2.4 eV on Ni), from cells of slightly less and more volume with the shape and atoms relaxed, at 0 K", "program": "dft", "known_error": "In our tests of r²SCAN on nine mostly stiff crystals without moments, the gap's dE/d ln V was on average 1.0 eV from the measured one and its dE/dP 7 meV per GPa, though a soft crystal's error per GPa can be many times that, and those tests say nothing of a magnet's slopes."}, "notes": ["The remaining notes are on the crystal's structure and ground state.", "In our tests on five chlorides and bromides, the gap in r²SCAN with a U was up to 1.5 eV too narrow. We have tested no fluoride, whose gap may be several eV too narrow.", "r²SCAN+U can choose the wrong magnetic order, or give one to a crystal that really has none."], "caution": "The crystal's structure or ground state is in some doubt; see the notes after the results.", "values": {"gap_slope_with_pressure_meV_per_GPa": 41.2, "gap_slope_with_log_volume_eV": -1.65, "least_direct_gap_slope_with_log_volume_eV": -1.65, "log_moment_slope_with_log_volume": -0.01, "hydrostatic_bulk_modulus_GPa": 40.0}, "structure": {"cell": {"a": 4.828, "c": 12.817}, "sites": [["Ni", "3a", 0, 0, 0], ["Si", "3b", 0, 0, 0.5], ["F", "18f", 0.0329, 0.397, 0.2428]], "relaxed_in": "r²SCAN+U (U = 2.4 eV on Ni)", "starting_structure": "a calculated one from the Alexandria database"}, "ground_state": {"method": "r²SCAN+U", "program": "dft", "energy_above_hull_meV_per_atom": 0, "band_gap_eV": 5.24, "magnetic_order": "ferromagnetic", "kind_of_order_is_decided_in_this_method": false}, "notes_on_the_results": {"notes": ["With 2% less and more volume (steps of 0.02 in ln V), and the shape and atoms relaxed, in the same magnetic order, the pressure changes by +0.85 and −0.75 GPa, which is a bulk modulus of 40.0 GPa. Each 1% of volume changes a by 0.49% and c by 0.01%.", "The r²SCAN+U gap changes by +33 meV when squeezed and by −33 meV when stretched, so dE/d ln V is −1.65 eV and dE/dP is 41.2 meV per GPa.", "The gap stays direct, so the least direct gap has nearly the same slope.", "The integral of the spin density's size, which is 0.26 μB per atom, changes by +0.03% when squeezed and by −0.03% when stretched, so d ln m/d ln V is −0.01. The net moment doesn't change.", "The remaining notes are on the crystal's structure and ground state.", "The magnetic order is undecided, since the lowest states are too close to rank with confidence.", "The gap depends on the order: in r²SCAN+U and on the same k-points, another state, with opposed spins and no net moment, has a gap that is 0.18 eV wider."]}, "run_times": {"this_property": ["r²SCAN+U relaxation in a fixed cell, 5 runs (8 atoms, 448 k-points, spin-polarised): from 10 s (3 steps) to 14 s (4 steps) on 16 vCPUs (AMD EPYC), summing to 58 s.", "r²SCAN+U single point with band energies, 3 runs (8 atoms, 448 k-points, bands at 40 k-points, spin-polarised): 13 to 17 s each on 4 vCPUs (AMD EPYC), summing to 45 s.", "Together these used 18 vCPU-minutes."]}}